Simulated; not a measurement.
{"formula": "YCr6Si6", "space_group": "Amm2", "property": "magnetic ground state among collinear orders", "method": {"name": "r²SCAN", "program": "dft", "known_error": "On metals of V to Ni other than oxides and halides in our tests, it told rightly whether a magnet has a net moment or is an antiferromagnet in 82 of 96, made strong magnets' net moments 14% too large on average, and gave moments to 13 of 22 that have no magnetic order. Its competing phases and elements may have used any of our builds. Put on one zero, their energies agreed within 0.13 meV per atom in nine of ten, but about one magnetic run in fifty ended in another state."}, "notes": ["The moments are spins alone, and a site's is that within a sphere whose radius is about 0.4 of its atom's shortest bond.", "A label such as Cr1 counts that element's sites, in the structure's order.", "r²SCAN puts the magnetic metals Cr, Fe and Co too low in energy beside many of their compounds, so one that has been made can seem unstable, most of all where that element is among its competing phases.", "Plain r²SCAN's moments in the antiferromagnetic metals that we tested were about right where the measured ones are large, but 1 to 2 μB too high where those are about 2 μB or less. Plain r²SCAN also gives moments, small or large, to many metals that have no magnetic order."], "caution": "Some of these results are doubtful; see the notes after them.", "structure": {"cell": {"a": 8.068, "b": 8.966, "c": 5.074}, "sites": [["Y", "2a", 0, 0, 0], ["Cr", "4c", 0.2501, 0, 0.4801], ["Cr", "8f", 0.2527, 0.2438, 0.2583], ["Si", "4c", 0.352, 0, 0.9746], ["Si", "4d", 0, 0.1649, 0.5076], ["Si", "4e", 0.5, 0.1587, 0.517]], "relaxed_in": "r²SCAN", "starting_structure": "a guess, made by putting other elements into a known structure and scaling its cell"}, "values": {"magnetic_order": "antiferromagnetic", "kind_of_order_is_decided_in_this_method": true, "net_moment_μB_per_formula_unit": 0.0, "site_moments_μB": {"Y": [0.05, -0.05], "Cr1": [2.06, -2.06], "Cr2": [2.11, -2.11], "Si2": [0.04, -0.04], "Si3": [0.03, -0.03], "Si1": [0.04, -0.04]}, "list_of_orders": [{"order": "the ground state's order (spins opposed in 2/3 of the Cr–Cr pairs at 2.52 Å, none at 4.00 Å and 1/3 at 4.37 Å)", "energy_meV_per_magnetic_atom": -45}, {"order": "spins opposed in all of the Cr–Cr pairs at 2.52 Å, none at 4.00 Å and none at 4.37 Å (1.7 μB on only 2/3 of the Cr)", "energy_meV_per_magnetic_atom": -38}, {"order": "no moments", "energy_meV_per_magnetic_atom": 0}, {"order": "spins opposed in 2/3 of the Cr–Cr pairs at 2.52 Å, all at 4.00 Å and 2/3 at 4.37 Å (0.3 μB on Cr)", "energy_meV_per_magnetic_atom": 0.1}]}, "ground_state": {"method": "r²SCAN", "program": "dft", "energy_above_hull_meV_per_atom": 110}, "notes_on_the_results": {"notes": ["By their coarse meshes of k-points, the list's energies can be several meV off.", "The crystal's relaxation began in space group P6/mmm with 13 atoms in the primitive cell, and didn't keep that symmetry.", "Spins are opposed in all of the Cr1–Cr2 pairs at 2.46 Å and in all of the Cr2–Cr2 pairs at 2.54 Å. The spins form (001) layers 1.1 to 1.4 Å apart, two up and two down. In the usual hexagonal axes of the undistorted crystal, they are (110) layers.", "This is the lowest state found from 28 collinear starts. The list's distances and energies, per Cr, are from rougher runs with fewer k-points, on one structure from earlier in the search, far from the final one. With the two compared states relaxed and with the full k-points, this state lies 57 meV per Cr below the state without moments. The list leaves out further states, from +15.1 up.", "This order opposes as many of the nearest spins as it can, but they form triangles, whose three spins can't all be opposed. So a non-collinear order, which this search leaves out, may be lower."]}}